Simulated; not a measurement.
{"formula": "BaZnCl4", "space_group": "Pbcn", "property": "large polarons", "method": {"name": "r²SCAN+rVV10, by Fröhlich's model and Feynman's solution of it, from the band masses, the Born charges and the vibrations at Γ, with the response to a field in r²SCAN", "program": "dft", "known_error": "In our tests on six simple semiconductors and halides, the electrons' coupling lay within 20% of the value that follows from measurements in five (listed by Devreese, arXiv:cond-mat/0004497) and was half of it in CuCl (whose measured phonon we took from memory), and holes, edges of d or f bands and compounds of Pb, Bi or Po weren't tested."}, "notes": ["Masses are in electron masses, at the polar phonons' energy from each band edge, and α is the Fröhlich coupling. The model leaves out short-range forces, which can trap a carrier whatever its α.", "The remaining notes are on the crystal's structure and ground state.", "The gap of a halide in r²SCAN+rVV10 is typically 25 to 35% too narrow, by our tests."], "caution": "Some of these results are doubtful; see the notes after them.", "structure": {"cell": {"a": 6.487, "b": 15.28, "c": 6.755}, "sites": [["Ba", "4c", 0, 0.1291, 0.25], ["Zn", "4c", 0, 0.3897, 0.25], ["Cl", "8d", 0.1425, 0.299, 0.0189], ["Cl", "8d", 0.2458, 0.037, 0.9071]], "relaxed_in": "r²SCAN+rVV10", "starting_structure": "a measured one from the Crystallography Open Database"}, "values": {"electron_frohlich_coupling": 4.09, "electron_polaron_binding_meV": 86, "electron_polaron_mass_m_e": 1.3, "hole_frohlich_coupling": 8.14, "hole_polaron_binding_meV": null, "hole_polaron_mass_m_e": null, "mean_longitudinal_polar_phonon_meV": 20}, "ground_state": {"method": "r²SCAN+rVV10", "program": "dft", "energy_above_hull_meV_per_atom": 0, "magnetic_order": "none"}, "notes_on_the_results": {"notes": ["ε∞ is 2.92 and ε₀ is 7.83, and 1/ε∞ − 1/ε₀, as a mean over directions, is 0.213. The longitudinal polar modes that screen most lie between 8 and 39 meV. One mean stands for them only roughly.", "Electrons, at Γ: the conductivity mass is 0.48, and α uses ⟨√m⟩² = 0.48. Summed over the polar modes, α is 4.09, and with a mean phonon of 20 meV the length √(ħ/2mω) is 20.0 Å. The polaron is bound by 86.0 meV, and its mass is 1.3.", "Holes, at Γ: the conductivity mass is 1.8, and α uses ⟨√m⟩² = 2.0. Summed over the polar modes, α is 8.14, and with a mean phonon of 20 meV the length √(ħ/2mω) is 9.8 Å. The polaron is bound by 200 meV, and its mass is 470. With the band's anisotropy, the coupling is taken to add to the polaron's mass as α = 11.87 would in a round band. By direction and band, the masses run from about 0.68 to 3.7 or more, so one mass stands for them only roughly. The polaron's binding and mass count as no value, since so strongly coupled a carrier may well trap itself and hop, which a large polaron's model doesn't describe."]}, "run_times": {"this_property": ["r²SCAN+rVV10 finite-difference Γ-point phonons with their ground state (24 atoms, 18 k-points): 91 s on 16 vCPUs (AMD EPYC).", "r²SCAN DFPT permittivity and Born charges with their ground state (24 atoms, 18 k-points, further k-points of its own for the field's response): 21 s on 16 vCPUs (AMD EPYC).", "r²SCAN+rVV10 single point with band energies (24 atoms, 18 k-points, bands at 56 k-points): 20 s on 16 vCPUs (AMD EPYC).", "Together these used 35 vCPU-minutes."]}}